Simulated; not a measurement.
{"formula": "Ca3Al3TaSi2O14", "space_group": "P321", "property": "large polarons", "method": {"name": "r²SCAN, by Fröhlich's model and Feynman's solution of it, from the band masses, the Born charges and the vibrations at Γ", "program": "dft", "known_error": "In our tests on six simple semiconductors and halides, the electrons' coupling lay within 20% of the value that follows from measurements in five (listed by Devreese, arXiv:cond-mat/0004497) and was half of it in CuCl (whose measured phonon we took from memory), and holes, edges of d or f bands and compounds of Pb, Bi or Po weren't tested."}, "notes": ["Spin–orbit coupling is left out. Where an edge is made of the levels of Ta, other than s levels, it can change that carrier's mass severalfold, and the other values change with the mass.", "Masses are in electron masses, at the polar phonons' energy from each band edge, and α is the Fröhlich coupling. The model leaves out short-range forces, which can trap a carrier whatever its α.", "Here k is in the reciprocal vectors of the cell that is given.", "The remaining notes are on the crystal's structure and ground state.", "In a wide-gap oxide of Ti, V, Nb, Ta, Mo or W, the gap in r²SCAN is typically 0 to 15% below the measured edge of absorption, by our tests."], "structure": {"cell": {"a": 8.019, "c": 4.909}, "sites": [["Ca", "3e", 0.4231, 0, 0], ["Al", "3f", 0.7428, 0, 0.5], ["Ta", "1a", 0, 0, 0], ["Si", "2d", "1/3", "2/3", 0.4559], ["O", "2d", "1/3", "2/3", 0.7814], ["O", "6g", 0.0917, 0.2269, 0.7586], ["O", "6g", 0.1551, 0.6834, 0.3198]], "relaxed_in": "r²SCAN", "starting_structure": "a calculated one from the Materials Cloud three-dimensional crystals database, as copied in the data set Massive Atomic Diversity"}, "values": {"electron_frohlich_coupling": 8.44, "electron_polaron_binding_meV": null, "electron_polaron_mass_m_e": null, "hole_frohlich_coupling": null, "hole_polaron_binding_meV": null, "hole_polaron_mass_m_e": null, "mean_longitudinal_polar_phonon_meV": 58}, "ground_state": {"method": "r²SCAN", "program": "dft", "energy_above_hull_meV_per_atom": 13, "magnetic_order": "none"}, "notes_on_the_results": {"notes": ["ε∞ is 3.09 and ε₀ is 14.5, and 1/ε∞ − 1/ε₀, as a mean over directions, is 0.255. The longitudinal polar modes that screen most lie between 20 and 127 meV. One mean stands for them only roughly.", "Electrons, at Γ: the conductivity mass is 3.0, and α uses ⟨√m⟩² = 4.2. Summed over the polar modes, α is 8.44, and with a mean phonon of 59 meV the length √(ħ/2mω) is 3.9 Å. The polaron is bound by 615 meV, and its mass is 300. With the band's anisotropy, the coupling adds to the polaron's mass, to first order, as α = 13.21 would in a round band. By direction and band, the masses run from about 1.0 to 15 or more, so one mass stands for them only roughly. The polaron's binding and mass count as no value, since so strongly coupled a carrier may well trap itself and hop, which a large polaron's model doesn't describe. Many carriers would lie further from the edge than the band was followed, so the conductivity mass and the polaron's mass are rough. Another valley at L, 0.11 eV further from the gap, is left out.", "Holes, at a point near k = (0, 0, 0.33): the conductivity mass is 4.5, and α uses ⟨√m⟩² = 3.7. Summed over the polar modes, α is 7.98, and with a mean phonon of 58 meV the length √(ħ/2mω) is 4.2 Å. The polaron is bound by 564 meV, and its mass is 160. The polaron's binding and mass are unsure, since so strongly coupled a carrier may well trap itself and hop, which a large polaron's model doesn't describe. The conductivity mass and the polaron's mass are unsure, since they depend on how the band is interpolated and averaged between the calculated directions. None of these numbers for the holes counts as a value, since in r²SCAN another valley at M, or a flat stretch of the band, lies within 0.05 eV of their edge, and the model leaves that out.", "Each band within 0.12 eV of an edge is calculated out to 0.4 Å⁻¹ from it, and interpolated smoothly between the calculated directions. The conductivity mass is from the carriers' mean squared speed in those bands, by Boltzmann's weights. Their kT is set to two fifths of the phonons' energy, so that a parabolic band's current would be carried at that energy.", "For the coupling and the range of masses, a band is taken as a parabola in each direction, which understates α and the polaron's mass where it flattens further out. Where it doesn't reach the phonons' energy, the parabola is fitted where it comes nearest to that, and is rough. In the coupling, a split-off band counts by its Boltzmann factor at 300 K, or is left out if it's over 0.04 eV away and flat in some direction. A polaron's mass is the conductivity mass times the factor that Feynman's whole solution gives for the ellipsoid that best fits its band."]}, "run_times": {"this_property": ["r²SCAN DFPT Γ-point phonons, permittivity and Born charges with their ground state (23 atoms, 36 k-points, 36-point k-mesh for the density and further k-points of its own for the field's response): 43 s on 16 vCPUs (AMD EPYC).", "r²SCAN single point with band energies, 2 runs (23 atoms, 36 k-points): 12 s (bands at 56 k-points) and 15 s (bands at 71 k-points) on 16 vCPUs (AMD EPYC).", "r²SCAN single point with band energies, 7 runs (23 atoms, 36 k-points): from 15 s (bands at 1 k-point) to 25 s (bands at 18 k-points) on 4 vCPUs (AMD EPYC), summing to 2.6 min.", "Together these used 29 vCPU-minutes."]}}